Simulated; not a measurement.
{"formula": "C20H16MnN6O10", "space_group": "P-1", "property": "magnetic ordering temperature, exchange couplings and magnons", "method": {"name": "r²SCAN+rVV10 fit to collinear orders' energies, with a classical Monte Carlo", "program": "The DFT code and UppASD 6.0.2", "known_error": "On insulators in our tests, it came within a quarter of the measured ordering temperature for 8 of 17, and was mostly too high."}, "notes": ["These values belong to the calculated collinear order, which may well not be the real one, and another order would have others.", "The couplings are from the energies of collinear orders, with the relaxed crystal held. 14 runs were made, in cells of up to 106 atoms. The k-meshes have 12 points.", "The remaining notes are on the crystal's structure and ground state.", "Without a U, the gap in r²SCAN+rVV10 of a compound with moments on an open d shell can be several times too narrow.", "r²SCAN+rVV10 can choose the wrong magnetic order, or give one to a crystal that really has none."], "caution": "Some of these results are doubtful; see the notes after them.", "structure": {"cell": {"a": 6.705, "b": 8.235, "c": 9.334, "alpha": 82.94, "beta": 85.76, "gamma": 74.68}, "sites": [["Mn", "1a", 0, 0, 0], ["C", "2i", 0.1705, 0.312, 0.5365], ["C", "2i", 0.1747, 0.6238, 0.0137], ["C", "2i", 0.1895, 0.296, 0.3895], ["C", "2i", 0.1935, 0.1686, 0.6345], ["C", "2i", 0.231, 0.0118, 0.5816], ["C", "2i", 0.2402, 0.6789, 0.8667], ["C", "2i", 0.2484, 0.0068, 0.432], ["C", "2i", 0.2526, 0.8577, 0.6796], ["C", "2i", 0.346, 0.5859, 0.7581], ["C", "2i", 0.4647, 0.4065, 0.7564], ["O", "2i", 0.0677, 0.73, 0.0898], ["O", "2i", 0.2281, 0.4635, 0.0596], ["O", "2i", 0.2814, 0.0166, 0.0803], ["O", "2i", 0.4478, 0.3073, 0.8704], ["O", "2i", 0.4257, 0.6329, 0.3534], ["N", "2i", 0.1853, 0.8475, 0.8174], ["N", "2i", 0.2301, 0.1452, 0.3384], ["N", "2i", 0.3482, 0.7015, 0.6409], ["H", "2i", 0.1424, 0.4359, 0.5733], ["H", "2i", 0.1764, 0.4051, 0.3095], ["H", "2i", 0.1848, 0.1784, 0.7493], ["H", "2i", 0.2668, 0.0781, 0.1679], ["H", "2i", 0.2783, 0.8876, 0.3852], ["H", "2i", 0.3199, 0.3911, 0.9798], ["H", "2i", 0.3878, 0.9099, 0.0989], ["H", "2i", 0.4087, 0.6703, 0.5404]], "relaxed_in": "r²SCAN+rVV10", "starting_structure": "a measured one from the Crystallography Open Database"}, "values": {"curie_temperature_K": null}, "ground_state": {"method": "r²SCAN+rVV10", "program": "dft", "energy_above_hull_meV_per_atom": 169, "magnetic_order": "ferromagnetic", "kind_of_order_is_decided_in_this_method": false}, "notes_on_the_results": {"notes": ["The fit is too poor for any of the figures below to be given as a value. Such a misfit comes from couplings of more than two spins, from orbitals that are filled differently in different orders, or from longer couplings than could be fitted.", "They are fitted to E = −Σ J e·e over pairs of unit vectors, so a positive J favours parallel spins. There are 4 couplings, out to 9.3 Å, which take in those of longer bonds. Of the couplings, 1 is too small to tell from none, and taken as none. The fit misses the energies by 0.00 meV per spin, where those energies span 0.01 meV per spin. The spins are Mn 5.0 μB, by the orders' net moments.", "No coupling reaches 0.01 meV, so its spins are as good as free, and there are no values.", "The remaining notes are on the crystal's structure and ground state.", "Its volume ends 7% smaller than in the measured structure from which it began. The calculation leaves out thermal and zero-point expansion.", "The magnetic order is undecided, since the lowest states are too close to rank with confidence."]}, "run_times": {"this_property": ["r²SCAN+rVV10 single point, 14 runs (106 atoms, 12 k-points, spin-polarised): 12 to 48 s each on 16 vCPUs, summing to 6.7 min."]}}